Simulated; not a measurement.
{"formula": "CuAuO2", "space_group": "I4_122", "property": "optical response and colour of a metal", "method": {"name": "r²SCAN", "program": "dft", "known_error": "In our tests on 21 metals, its reflectance near 633 nm missed the measured one by 4 percentage points in the median, but by 19 to 28 in copper, TiN and AuAl₂, and in an earlier test by 38 in VN."}, "notes": ["The spectrum is that of independent particles, without local fields or spin–orbit coupling. The free electrons' damping isn't calculated, but taken as 0.1 eV. The transitions between bands are smeared by 0.1 eV, and their lifetimes, which would smooth peaks and dips, are left out.", "A reflectance is a flat surface's at normal incidence, and the colour is that of its mirror reflection in daylight. They and ε are means over polarisations. The film is free-standing and has that mean ε, and the sunlight is AM1.5G. The sphere is far smaller than the wavelength, and a value for a range is a mean over photon energy. The dip is the lowest clear local minimum from 390 to 750 nm, and its place is only rough.", "r²SCAN puts the filled d bands of Cu and Au too high, so any transitions from them begin too low, in a true metal by some tenths of an eV. These are the figures of the magnetic order that is given, and can change much with that order. The plasma energy and colour can be far off if the moments are false.", "The lowest plasmon is taken as the first energy at which ε₁ rises through zero with an ε₂ under 2, or under 5 if that zero is sharp. The strongest peak of energy loss can lie far higher.", "The remaining notes are on the crystal's structure and ground state.", "r²SCAN binds monovalent Cu in oxides too weakly against divalent Cu and the metal, by about 0.1 eV for each Cu atom in our test against measurement. So it makes Cu₂O unstable against CuO and Cu, though the real one is stable.", "Without a U, r²SCAN can turn an insulating oxide or halide with moments into a metal.", "r²SCAN can give a metal moments that are too large, or that the real one lacks, and can choose the wrong order."], "caution": "The crystal's structure or ground state is in some doubt; see the notes after the results.", "structure": {"cell": {"a": 4.386, "c": 10.628}, "sites": [["Cu", "4a", 0, 0, 0], ["Au", "4b", 0, 0, 0.5], ["O", "8f", 0.2273, 0.25, 0.125]], "relaxed_in": "r²SCAN", "starting_structure": "a calculated one from the Alexandria database"}, "values": {"unscreened_plasma_energy_of_free_electrons_eV": 2.2, "least_unscreened_plasma_energy_over_polarisations_eV": 2.11, "polarisation_of_plasmon_and_onset": "along c", "lowest_plasmon_eV": 1.72, "interband_onset_eV": null, "width_of_clear_window_above_plasmon_eV": 0.0, "reflectance_percent": {"450 nm": 27, "550 nm": 22, "633 nm": 14, "650 nm": 13}, "permittivity_at_633_nm": {"ε1": 4.1, "ε2": 1.8}, "dip_in_reflectance": {"wavelength_nm": 700, "reflectance_percent": 12}, "interband_ε2": {"0.5 eV": 13, "0.75 eV": 21, "1 eV": 9.7, "1.25 eV": 6.5, "1.5 eV": 6.8, "2 eV": 1.7, "3 eV": 5.0, "5 eV": 5.7}, "colour_CIELAB": {"L*": 53, "a*": -7, "b*": -10, "C*": 12}, "sunlight_absorbed_by_an_opaque_piece_percent": 69, "daylight_through_a_10_nm_film_percent": 68, "width_of_hyperbolic_range_eV": 0.0, "absorption_of_a_small_sphere_in_water_um2_per_um3": {"400 to 700 nm": 10, "700 to 1350 nm": 16}, "mean_interband_ε2_from_800_to_2500_nm": 12}, "ground_state": {"method": "r²SCAN", "program": "dft", "energy_above_hull_meV_per_atom": 152, "magnetic_order": "ferrimagnetic", "kind_of_order_is_decided_in_this_method": false}, "notes_on_the_results": {"notes": ["The free electrons' plasma energy is 2.20 eV (2.1 across c and 2.4 along c). The plasmon is given for light polarised along c, where the crystal conducts best. That polarisation's ε₁ first rises through zero at 0.58 eV, but with an ε₂ of 23 that is too damped to count as a plasmon. The lowest zero that is sharp, or has little loss, is the plasmon at 1.72 eV. By axis, the lowest plasmons are: none under 8 eV (a zero at 0.50 eV is too damped) across c and 1.72 eV (a zero at 0.58 eV is too damped) along c.", "Up to 8 eV, the mean ε₂ of the transitions between bands has local peaks of 23 at 0.7 eV and 8.0 at 5.5 eV. For light polarised along c, the ε₂ of the transitions between bands is already over 1 at 0.3 eV, the lowest energy that is looked at, so no onset is given. It is over 1 at the plasmon, so no clear window, in which it would stay under 1, opens there.", "At 633 nm, depending on the polarisation, it reflects 11% across c and 19% along c, a contrast of 7 points by the unrounded values.", "Between 0.5 and 5 eV, a small sphere of it in water absorbs with its most prominent peak at 1.64 eV, where its cross-section for each volume is 27 μm² per μm³ and ε is −2.3 + 3.6i for the polarisation that absorbs most. By 5 eV that cross-section has risen further, to 37. The sphere's plasmon needs ε₁ near −3.5 and a small ε₂.", "From 7.04 eV to 7.38 eV, ε₁ is negative for one polarisation and positive for another, and that is the widest of several such stretches. But to count as hyperbolic it has to be larger in size than ε₂ in both, and no such range is 0.05 eV wide. Within that stretch it comes nearest at 7.16 eV, where ε is −0.25 + 4.0i across c and 0.91 + 2.9i along c.", "The remaining notes are on the crystal's structure and ground state.", "The crystal lies 152 meV per atom above another structure of this formula, one built by analogy with a form of AgCuO₂, in space group P6_3/mmc."]}, "run_times": {"this_property": ["r²SCAN single point with independent-particle optics (8 atoms, 1,024 k-points, 84 bands, k·p interpolation between the k-points, spin-polarised): 3.0 min on 4 vCPUs (Intel Xeon)."]}}